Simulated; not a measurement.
{"material": "amorphous SiO₂/largely crystalline HfO₂ with an oxide layer of 50% P and 50% U", "family": "dipole layers between amorphous silica and largely crystalline hafnia", "design": {"dopant": "U", "codopant": "P", "share": 50}, "added_cations_1e14_per_cm2": {"P": 3.63, "U": 3.63}, "method": "Learned potentials made this structure. NEP89 quenched the two films, and PET-MAD relaxed them, and then, with every mass set to 25 u, melted the middle of the stack at 5000 K, held it at 3200 K for 4.5 ps, cooled it to 1400 K in 9 ps and then to 100 K, and relaxed it. r²SCAN at 500 eV (PAW, Γ point, dipole correction) then relaxed it for up to 12 steps, towards 0.12 eV/Å. Atoms tagged 0 stayed where the potentials put them, and those tagged 2 moved as one body. The undoped stacks' and crystalline oxides' values were calculated beforehand in the DFT code, with the same PAW files. A threshold shift is the vacuum step of a blank, which is the same stack with a layer of HfO₂, less this stack's. In trials with P alone, no chain of bonds joined the silica to the hafnia in 3 of 16 cells. The shift of such a cell is that of two separate faces with the oxide between them, and not of a bonded gate stack.", "check_against_measurements": "This method missed its check: for six elements, differences between mean shifts were 0.32 V off, where 0.25 was allowed and predicting no change gives 0.44. That supports a large change's direction, and not its size. The other quantities are unchecked. No measured shift was compared for P. No measured shift was compared for U.", "limits": "There is no silicon channel, gate metal or fixed charge, and the layer was put at the interface by hand. The potentials have no explicit long-range electrostatics. PET-MAD's energies favour large dipoles more than r²SCAN's do, so it probably exaggerates differences between layers. The slab's free faces can set its gap. The melt's height is fixed by an assumed volume for each oxide, which the added thickness mostly repeats.", "note": "This is one small glass. Its step scatters from glass to glass by 0.6 to 1.2 V, depending on the layer, so only the mean of many is a prediction. A state's shares are as the DFT code divides it among the atoms, and another division would give other shares.", "zero_of_the_shifts": "The blank only adds HfO₂ to HfO₂, which should shift nothing, yet its vacuum step lies 0.26 ± 0.05 V from that of the stack with no layer, for an unknown cause. So the zero of these shifts is unsure by about that much, and those from the blank were mostly more negative than the measured ones.", "threshold_shift_of_all_cells_V": {"mean": -0.467, "standard_error": 0.073, "cells": 119, "mean_from_the_stack_with_no_layer": -0.19}, "r2SCAN": {"vacuum_step_hafnia_less_silica_eV": -0.987, "slab_gap_eV": 1.375, "highest_filled_state_shares": {"O": 0.95, "Si": 0.0, "Hf": 0.05, "U": 0.0, "P": 0.0}, "lowest_empty_state_shares": {"O": 0.1, "Si": 0.0, "Hf": 0.0, "U": 0.9, "P": 0.0}, "threshold_shift_V": -0.838, "largest_force_left_eV_per_angstrom": 0.902, "dopants": {"P": {"effective_coordination_number": 3.96, "oxygen_bond_angstrom": 1.535, "share_of_its_oxygens_on_Si": 0.5, "share_of_its_oxygens_on_Hf": 0.06}, "U": {"effective_coordination_number": 3.31, "oxygen_bond_angstrom": 1.926, "share_of_its_oxygens_on_Si": 0.12, "share_of_its_oxygens_on_Hf": 0.38}}, "Si_O_Si_bridges": 41, "oxygens_on_one_Si": 15, "O_O_bonds": 0}, "structure_from_the_learned_potentials": {"cell_angstrom": [10.5, 10.5, 30.0], "elements": "O Si O O O O O O Si Si O O O Si O O O Si O O Si O O O Si Si O Si Si Si Si O O O O O O Si Si O Si O Si O O O O O Si Si O O O Si O O O Si O O Si O Si O O Si Si O O O O O Hf O O O Hf O O O O O O O O O Hf O Hf O O O O O O O Hf O O O O O Hf O Hf O O O Hf O Hf Hf Hf O O O Hf O Hf Hf O O O Hf Hf O Hf O Hf O O Hf O O O Hf O Hf Hf Hf O Hf O O O O O O O O O U O O O O U P U O O P O P O O O O O O U P O O", "tags": "110000110001111101010001101100011000100010010101110001001001010101101000212111222211222212122122111221111212222212121111211221222122111112122111111111111111111111111111111111", "positions_angstrom": [[9.745, 7.194, 12.325], [0.667, 1.359, 9.142], [7.84, 9.416, 5.55], [8.157, 5.403, 7.339], [1.144, 0.239, 5.797], [3.814, 4.537, 5.537], [6.272, 8.511, 9.967], [7.09, 0.761, 9.392], [5.002, 1.686, 6.072], [2.759, 5.348, 6.5], [5.724, 2.92, 5.326], [1.117, 1.438, 12.679], [4.835, 0.089, 10.233], [10.45, 2.368, 13.285], [2.404, 4.859, 14.49], [7.697, 6.586, 17.202], [7.448, 3.324, 8.848], [5.337, 9.191, 15.33], [1.737, 1.59, 7.919], [3.208, 1.848, 11.303], [8.158, 5.497, 5.712], [0.932, 2.723, 5.599], [3.029, 6.828, 5.918], [9.179, 4.727, 9.849], [0.217, 7.204, 11.039], [9.995, 9.21, 8.602], [0.711, 5.643, 10.758], [10.441, 4.178, 10.734], [6.322, 9.556, 6.116], [4.019, 7.942, 6.534], [8.679, 4.283, 8.39], [2.484, 5.461, 17.23], [2.708, 7.88, 13.599], [1.177, 5.092, 6.399], [6.14, 9.698, 7.734], [0.122, 8.522, 5.554], [0.274, 2.474, 14.874], [4.744, 5.787, 8.396], [5.435, 4.437, 5.781], [9.903, 0.354, 8.652], [7.875, 8.126, 16.615], [5.652, 0.36, 5.456], [0.051, 3.935, 6.177], [4.302, 7.643, 19.209], [9.838, 3.474, 7.571], [5.437, 2.62, 10.2], [8.956, 8.503, 7.59], [1.33, 0.372, 10.256], [2.07, 0.761, 11.624], [6.366, 2.168, 8.936], [4.578, 7.365, 7.971], [5.369, 8.294, 5.702], [9.338, 4.465, 5.223], [5.596, 7.306, 10.851], [8.583, 6.984, 5.312], [2.973, 9.179, 6.443], [0.426, 2.799, 9.927], [1.333, 9.26, 6.4], [5.412, 1.902, 7.618], [5.368, 0.219, 14.764], [9.041, 8.372, 5.968], [5.265, 5.979, 9.918], [1.845, 1.586, 6.299], [10.024, 8.227, 9.938], [5.596, 4.886, 7.343], [4.75, 1.481, 11.1], [6.08, 9.962, 9.328], [3.397, 1.702, 5.89], [2.809, 9.921, 12.226], [3.217, 5.222, 8.083], [0.969, 8.95, 7.957], [6.674, 5.241, 5.082], [6.469, 7.702, 24.491], [4.15, 9.46, 21.192], [10.425, 5.963, 24.865], [0.712, 6.95, 15.608], [8.199, 9.32, 19.623], [9.151, 2.656, 21.15], [2.367, 9.459, 24.912], [5.172, 9.451, 24.861], [2.685, 4.204, 23.088], [10.466, 4.215, 22.901], [9.336, 1.696, 17.684], [9.373, 4.352, 19.165], [2.368, 5.954, 24.906], [7.941, 0.705, 23.1], [6.467, 0.702, 24.488], [7.613, 9.456, 24.918], [0.032, 4.194, 20.806], [10.472, 0.706, 22.905], [5.604, 8.157, 14.05], [10.417, 2.467, 24.855], [2.691, 0.704, 23.097], [1.23, 5.812, 20.223], [5.222, 7.696, 22.903], [7.944, 7.709, 23.107], [5.675, 0.717, 20.778], [4.636, 5.943, 12.989], [9.411, 9.263, 21.183], [5.215, 4.201, 22.895], [2.361, 2.458, 24.907], [5.362, 1.429, 12.636], [8.142, 2.625, 19.421], [6.661, 9.453, 21.072], [8.067, 7.578, 13.269], [10.474, 7.72, 22.912], [3.766, 2.164, 14.548], [7.938, 4.21, 23.095], [3.806, 5.953, 23.378], [7.608, 2.456, 24.906], [9.056, 5.959, 23.391], [1.218, 4.208, 24.485], [2.899, 6.128, 19.201], [5.221, 0.698, 22.9], [6.536, 5.705, 20.535], [5.17, 5.947, 24.857], [5.529, 7.685, 20.788], [4.46, 0.637, 19.211], [0.101, 7.583, 20.831], [8.077, 6.004, 19.178], [5.166, 2.454, 24.854], [8.421, 4.204, 15.726], [4.047, 2.368, 21.215], [1.223, 7.709, 24.495], [1.218, 0.708, 24.49], [4.026, 6.016, 21.224], [3.807, 9.455, 23.383], [7.613, 5.952, 24.916], [9.051, 2.459, 23.381], [7.067, 4.065, 18.274], [10.423, 9.467, 24.876], [3.802, 2.455, 23.377], [1.432, 2.96, 20.343], [8.722, 9.295, 17.452], [6.969, 7.799, 19.331], [3.058, 9.43, 19.404], [3.819, 4.256, 19.279], [6.463, 4.203, 24.483], [2.909, 2.152, 19.43], [9.06, 9.459, 23.395], [2.692, 7.707, 23.1], [5.153, 4.239, 20.795], [6.481, 2.696, 20.595], [9.282, 5.955, 21.288], [9.473, 7.52, 19.196], [2.264, 7.976, 17.903], [10.179, 10.142, 14.249], [1.686, 7.924, 11.297], [8.007, 9.655, 12.99], [1.877, 0.481, 19.11], [3.846, 8.987, 15.95], [2.607, 3.778, 15.878], [9.042, 1.481, 12.974], [6.248, 2.585, 14.682], [6.397, 8.86, 16.47], [8.506, 7.992, 15.144], [6.718, 4.356, 16.17], [8.806, 0.168, 13.803], [10.068, 0.501, 16.389], [1.075, 9.936, 16.373], [4.92, 4.013, 16.517], [5.276, 6.524, 14.163], [1.845, 8.336, 20.447], [5.158, 1.668, 14.188], [10.266, 3.678, 12.291], [4.54, 6.426, 15.509], [6.789, 7.036, 11.868], [2.495, 2.598, 17.32], [6.755, 6.006, 14.38], [4.158, 7.987, 11.425], [2.329, 7.632, 15.921], [2.865, 8.356, 12.186], [8.196, 0.608, 15.155], [7.461, 0.703, 19.416]]}, "structure_after_r2SCAN": {"cell_angstrom": [10.5, 10.5, 30.0], "elements": "O Si O O O O O O Si Si O O O Si O O O Si O O Si O O O Si Si O Si Si Si Si O O O O O O Si Si O Si O Si O O O O O Si Si O O O Si O O O Si O O Si O Si O O Si Si O O O O O Hf O O O Hf O O O O O O O O O Hf O Hf O O O O O O O Hf O O O O O Hf O Hf O O O Hf O Hf Hf Hf O O O Hf O Hf Hf O O O Hf Hf O Hf O Hf O O Hf O O O Hf O Hf Hf Hf O Hf O O O O O O O O O U O O O O U P U O O P O P O O O O O O U P O O", "tags": "110000110001111101010001101100011000100010010101110001001001010101101000212111222211222212122122111221111212222212121111211221222122111112122111111111111111111111111111111111", "positions_angstrom": [[10.033, 7.22, 12.268], [0.669, 1.357, 9.127], [7.84, 9.416, 5.55], [8.157, 5.403, 7.339], [1.144, 0.239, 5.797], [3.814, 4.537, 5.537], [6.26, 8.447, 9.985], [7.075, 0.695, 9.423], [5.002, 1.686, 6.072], [2.759, 5.348, 6.5], [5.724, 2.92, 5.326], [1.112, 1.526, 12.572], [4.718, 0.037, 10.0], [10.546, 2.558, 13.204], [2.798, 4.288, 13.848], [7.712, 6.002, 16.842], [7.448, 3.324, 8.848], [5.37, 8.805, 15.263], [1.737, 1.59, 7.919], [3.289, 1.808, 11.333], [8.158, 5.497, 5.712], [0.932, 2.723, 5.599], [3.029, 6.828, 5.918], [9.191, 4.758, 9.826], [0.355, 7.203, 10.894], [9.995, 9.21, 8.602], [0.809, 5.65, 10.573], [10.494, 4.217, 10.631], [6.322, 9.556, 6.116], [4.019, 7.942, 6.534], [8.679, 4.283, 8.39], [2.612, 4.968, 16.68], [2.708, 7.73, 13.351], [1.177, 5.092, 6.399], [6.14, 9.698, 7.734], [0.122, 8.522, 5.554], [0.651, 2.95, 14.645], [4.744, 5.787, 8.396], [5.435, 4.437, 5.781], [9.903, 0.354, 8.652], [7.916, 7.575, 16.387], [5.652, 0.36, 5.456], [0.051, 3.935, 6.177], [4.171, 7.001, 18.769], [9.838, 3.474, 7.571], [5.488, 2.534, 10.233], [8.956, 8.503, 7.59], [1.368, 0.382, 10.224], [2.088, 0.781, 11.595], [6.394, 2.121, 8.934], [4.578, 7.365, 7.971], [5.369, 8.294, 5.702], [9.338, 4.465, 5.223], [5.635, 7.179, 10.955], [8.583, 6.984, 5.312], [2.973, 9.179, 6.443], [0.447, 2.811, 9.884], [1.333, 9.26, 6.4], [5.412, 1.902, 7.618], [5.543, -0.171, 14.725], [9.041, 8.372, 5.968], [5.332, 5.94, 9.88], [1.845, 1.586, 6.299], [10.02, 8.227, 9.918], [5.596, 4.886, 7.343], [4.768, 1.316, 10.994], [6.065, 9.871, 9.32], [3.397, 1.702, 5.89], [2.722, 9.905, 12.231], [3.217, 5.222, 8.083], [0.969, 8.95, 7.957], [6.674, 5.241, 5.082], [6.349, 7.012, 24.02], [4.031, 8.774, 20.677], [10.305, 5.273, 24.394], [0.918, 6.215, 14.971], [8.025, 8.686, 19.314], [9.07, 2.005, 20.692], [2.247, 8.769, 24.441], [5.052, 8.761, 24.39], [2.566, 3.514, 22.617], [10.346, 3.525, 22.43], [9.581, 0.928, 17.788], [9.301, 3.682, 18.727], [2.248, 5.263, 24.435], [7.822, 0.015, 22.629], [6.348, 0.012, 24.017], [7.494, 8.766, 24.447], [-0.05, 3.528, 20.339], [10.352, 0.016, 22.433], [5.768, 7.95, 13.894], [10.298, 1.776, 24.384], [2.571, 0.014, 22.626], [1.183, 5.228, 19.766], [5.102, 7.006, 22.432], [7.824, 7.019, 22.636], [5.491, 0.056, 20.323], [4.936, 6.132, 12.354], [9.285, 8.606, 20.789], [5.095, 3.511, 22.424], [2.242, 1.768, 24.436], [5.47, 0.86, 12.423], [8.027, 1.947, 18.998], [6.501, 8.809, 20.7], [8.341, 7.736, 13.046], [10.354, 7.03, 22.441], [3.931, 1.653, 14.256], [7.818, 3.52, 22.624], [3.686, 5.263, 22.907], [7.489, 1.765, 24.435], [8.936, 5.269, 22.92], [1.098, 3.518, 24.014], [2.857, 5.42, 18.71], [5.101, 0.008, 22.429], [6.428, 5.007, 20.111], [5.051, 5.257, 24.386], [5.406, 7.022, 20.359], [4.199, -0.014, 18.744], [0.045, 6.963, 20.386], [8.024, 5.332, 18.836], [5.047, 1.764, 24.383], [8.581, 3.746, 15.347], [3.906, 1.7, 20.702], [1.104, 7.019, 24.024], [1.098, 0.018, 24.018], [3.909, 5.319, 20.718], [3.687, 8.764, 22.912], [7.494, 5.262, 24.445], [8.931, 1.769, 22.91], [7.029, 3.392, 17.821], [10.304, 8.777, 24.404], [3.682, 1.765, 22.906], [1.299, 2.262, 19.718], [8.766, 8.702, 17.288], [6.867, 7.123, 18.964], [2.952, 8.747, 18.868], [3.745, 3.524, 18.759], [6.344, 3.513, 24.012], [2.83, 1.593, 18.819], [8.94, 8.769, 22.924], [2.572, 7.017, 22.629], [5.059, 3.545, 20.348], [6.377, 2.009, 20.2], [9.186, 5.265, 20.814], [9.378, 6.869, 18.818], [2.134, 7.233, 17.579], [10.559, 10.331, 14.372], [1.815, 7.947, 11.015], [8.407, 9.771, 13.09], [1.675, -0.163, 18.123], [3.87, 8.562, 15.849], [2.685, 3.264, 15.294], [9.166, 1.636, 13.3], [6.432, 2.111, 14.342], [6.448, 8.341, 16.341], [8.632, 7.598, 14.962], [6.865, 3.883, 15.717], [9.128, 0.255, 14.041], [10.423, -0.327, 16.69], [0.879, 8.805, 16.009], [5.033, 3.785, 15.919], [5.42, 6.367, 13.78], [1.536, 8.155, 20.001], [5.329, 1.166, 13.952], [10.26, 3.787, 12.18], [4.376, 6.152, 14.875], [7.072, 7.111, 11.738], [2.459, 2.1, 16.784], [6.735, 5.655, 14.118], [4.237, 8.166, 11.324], [2.412, 6.995, 15.532], [2.899, 8.374, 12.011], [8.487, 0.363, 15.415], [7.232, 0.037, 18.971]]}, "run_times": ["melt and quench of 2 cells with the learned potential PET-MAD, 64 runs (174 atoms): 2,369 to 5,615 s each on 4 vCPUs (AMD EPYC, Intel Xeon).", "r²SCAN relaxation, 128 runs (174 atoms): 483 to 8,116 s each on 16 vCPUs (AMD EPYC, Intel Xeon).", "HSE06 single point, 4 runs (174 atoms): 619 to 844 s each on 16 vCPUs (AMD EPYC)."]}